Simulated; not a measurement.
{"formula": "C14H21NO3", "space_group": "P2_1", "property": "Bader charges", "method": {"name": "r²SCAN+rVV10, with Bader's analysis of the density", "program": "our DFT code", "known_error": "In our tests on over 100 crystals, our DFT code's and VASP's mean charges of an element differed by 0.01 e in the median, and by about 0.3 e at most, in perchlorates, where our DFT code's match a calculation with all the electrons."}, "notes": ["Sites are numbered by element in the order of the structure's list, and are given only where an element's atoms differ by 0.05 e or more.", "A Bader charge is not an oxidation state: in a salt it's usually smaller, and in an alloy it also counts how the atoms share the space.", "Our own script averages the atoms' charges, and gives any maximum of the density on a bond between two like atoms of a non-metal or metalloid to those atoms.", "The remaining notes are on the crystal's structure and ground state.", "In a crystal of molecules, the gap in r²SCAN+rVV10 was typically 35 to 45% narrower than by G₀W₀ in our tests."], "values": {"mean_charges_e": {"C": 0.21, "H": 0.1, "O": -1.25, "N": -1.21}, "charges_of_unlike_sites_e": {"C1": 0.02, "C2": 0.02, "C3": 0.02, "C4": 0.0, "C5": 0.45, "C6": 0.0, "C7": -0.02, "C8": 0.51, "C9": 0.32, "C10": -0.03, "C11": -0.02, "C12": -0.02, "C13": -0.03, "C14": 1.71, "H1": -0.01, "H2": 0.0, "H3": 0.0, "H4": 0.0, "H5": -0.02, "H6": 0.06, "H7": 0.03, "H8": 0.03, "H9": 0.04, "H10": 0.02, "H11": 0.0, "H12": 0.02, "H13": 0.02, "H14": 0.02, "H15": 0.07, "H16": 0.05, "H17": 0.07, "H18": 0.06, "H19": 0.51, "H20": 0.5, "H21": 0.53, "O1": -1.16, "O2": -1.28, "O3": -1.3}, "mean_basin_volumes_Å3": {"C": 8.9, "H": 5.9, "O": 15.9, "N": 13.5}}, "structure": {"cell": {"a": 8.664, "b": 6.531, "c": 11.333, "beta": 104.48}, "sites": [["C", "2a", 0.0066, 0, 0.3341], ["C", "2a", 0.0295, 0.6175, 0.3259], ["C", "2a", 0.06, 0.2964, 0.6354], ["C", "2a", 0.1853, 0.0153, 0.3926], ["C", "2a", 0.1789, 0.3021, 0.101], ["C", "2a", 0.2087, 0.6316, 0.3822], ["C", "2a", 0.2252, 0.8003, 0.9725], ["C", "2a", 0.2492, 0.5919, 0.9993], ["C", "2a", 0.272, 0.837, 0.3512], ["C", "2a", 0.2852, 0.8873, 0.8824], ["C", "2a", 0.3372, 0.4736, 0.9371], ["C", "2a", 0.3696, 0.7701, 0.8164], ["C", "2a", 0.3953, 0.5636, 0.8458], ["C", "2a", 0.4299, 0.8686, 0.7174], ["H", "2a", -0.0156, 0.0137, 0.2347], ["H", "2a", 0.0168, 0.9717, 0.65], ["H", "2a", 0.0086, 0.6182, 0.2264], ["H", "2a", 0.0568, 0.6276, 0.6367], ["H", "2a", 0.0478, 0.2892, 0.5368], ["H", "2a", 0.1096, 0.2748, 0.1673], ["H", "2a", 0.1202, 0.2284, 0.0146], ["H", "2a", 0.1872, 0.2842, 0.6791], ["H", "2a", 0.1561, 0.8887, 0.0221], ["H", "2a", 0.2073, 0.0099, 0.4923], ["H", "2a", 0.2332, 0.6183, 0.4818], ["H", "2a", 0.2344, 0.1601, 0.3699], ["H", "2a", 0.2726, 0.5078, 0.3498], ["H", "2a", 0.2572, 0.8451, 0.2523], ["H", "2a", 0.2663, 0.0478, 0.8596], ["H", "2a", 0.2991, 0.2406, 0.1348], ["H", "2a", 0.3627, 0.3142, 0.9594], ["H", "2a", 0.4625, 0.4693, 0.7977], ["H", "2a", 0.4697, 0.8347, 0.5022], ["H", "2a", 0.489, 0.991, 0.3856], ["H", "2a", 0.5047, 0.7316, 0.3728], ["O", "2a", 0.1808, 0.5185, 0.0859], ["O", "2a", 0.4199, 0.0598, 0.7074], ["O", "2a", 0.4876, 0.753, 0.6486], ["N", "2a", 0.447, 0.8507, 0.4073]], "relaxed_in": "r²SCAN+rVV10", "starting_structure": "a measured one from the Crystallography Open Database"}, "ground_state": {"method": "r²SCAN+rVV10", "program": "our DFT code", "energy_above_hull_meV_per_atom": 109, "magnetic_order": "none"}, "notes_on_the_results": {"notes": ["The remaining notes are on the crystal's structure and ground state.", "Its volume ends 8% smaller than in the measured structure from which it began. The calculation leaves out thermal and zero-point expansion."]}, "run_times": {"this_property": ["Our DFT code, r²SCAN+rVV10 single point with Bader charges (78 atoms, 72 k-points): 79 s on 16 vCPUs (Intel Xeon)."]}}